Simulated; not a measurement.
{"formula": "ScHfCuZn", "space_group": "F-43m", "property": "a calculation that gave no result", "of": {"calculation": "magnetocrystalline anisotropy", "settings": {"functional": "r2SCAN", "self-consistent": false}}, "method": {"name": "magnetocrystalline anisotropy, for the crystal as relaxed in r²SCAN", "program": "dft"}, "caution": "The crystal's structure or ground state is in some doubt; see the notes after the results.", "structure": {"cell": {"a": 6.535}, "sites": [["Sc", "4a", 0, 0, 0], ["Hf", "4b", 0.5, 0.5, 0.5], ["Cu", "4c", 0.25, 0.25, 0.25], ["Zn", "4d", 0.75, 0.75, 0.75]], "relaxed_in": "r²SCAN", "starting_structure": "a calculated one from the Alexandria database"}, "ground_state": {"method": "r²SCAN", "program": "dft", "energy_above_hull_meV_per_atom": 88, "magnetic_order": "ferromagnetic"}, "notes_on_the_results": {"notes": ["No orbital moments are given, since the spins' response to spin–orbit coupling could not be solved. By its cubic symmetry the crystal has no anisotropy of second order.", "The remaining notes are on the crystal's structure and ground state.", "DFT often gives a metal weak moments that the real one lacks, so this one's may not be real."]}, "run_times": {"this_calculation": ["r²SCAN single point with force-theorem magnetic anisotropy, stopped by an error (4 atoms, 8×8×8 k-mesh, spin-polarised): 9 s on 16 vCPUs (Intel Xeon)."]}}